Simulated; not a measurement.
{"formula": "Y6CrGe2S14", "space_group": "P1", "property": "Bader charges", "method": {"name": "r²SCAN, with Bader's analysis of the density", "program": "our DFT code", "known_error": "In our tests on over 100 crystals, our DFT code's and VASP's mean charges of an element differed by 0.01 e in the median, and by about 0.3 e at most, in perchlorates, where our DFT code's match a calculation with all the electrons."}, "notes": ["Sites are numbered by element in the order of the structure's list, and are given only where an element's atoms differ by 0.05 e or more.", "A Bader charge is not an oxidation state: in a salt it's usually smaller, and in an alloy it also counts how the atoms share the space.", "Our own script averages the atoms' charges, and gives any maximum of the density on a bond between two like atoms of a non-metal or metalloid to those atoms.", "The remaining notes are on the crystal's structure and ground state.", "r²SCAN can choose the wrong magnetic order, or give one to a crystal that really has none."], "caution": "The crystal's structure or ground state is in some doubt; see the notes after the results.", "values": {"mean_charges_e": {"Y": 2.05, "Cr": 1.2, "Ge": 1.44, "S": -1.17}, "charges_of_unlike_sites_e": {"S1": -1.3, "S2": -1.31, "S3": -1.32, "S4": -1.06, "S5": -1.06, "S6": -1.07, "S7": -1.08, "S8": -1.31, "S9": -1.29, "S10": -1.29, "S11": -1.06, "S12": -1.06, "S13": -1.06, "S14": -1.08}, "mean_basin_volumes_Å3": {"Y": 14.6, "Cr": 10.8, "Ge": 11.8, "S": 26.0}}, "structure": {"cell": {"a": 5.897, "b": 9.684, "c": 9.783, "alpha": 60.57, "beta": 89.49, "gamma": 89.98}, "sites": [["Y", "1a", 0, 0, 0], ["Y", "1a", 0.0007, 0.5028, 0.9211], ["Y", "1a", 0.492, 0.6438, 0.1419], ["Y", "1a", 0.4914, 0.7239, 0.5634], ["Y", "1a", 0.4941, 0.2177, 0.64], ["Y", "1a", 0.9953, 0.0859, 0.414], ["Cr", "1a", 0.8036, 0.865, 0.7743], ["Ge", "1a", 0.4229, 0.1938, 0.1124], ["Ge", "1a", 0.9138, 0.5305, 0.4463], ["S", "1a", 0.0387, 0.1076, 0.6816], ["S", "1a", 0.0411, 0.7663, 0.6316], ["S", "1a", 0.0559, 0.7067, 0.0396], ["S", "1a", 0.2629, 0.9568, 0.2553], ["S", "1a", 0.2636, 0.3434, 0.1999], ["S", "1a", 0.2673, 0.2852, 0.8769], ["S", "1a", 0.2864, 0.5266, 0.4508], ["S", "1a", 0.5565, 0.0167, 0.52], ["S", "1a", 0.5723, 0.9601, 0.923], ["S", "1a", 0.5731, 0.6222, 0.8788], ["S", "1a", 0.7563, 0.3838, 0.3554], ["S", "1a", 0.756, 0.7674, 0.3046], ["S", "1a", 0.7545, 0.4383, 0.6818], ["S", "1a", 0.7948, 0.1974, 0.1097]], "relaxed_in": "r²SCAN", "starting_structure": "a calculated one from the Materials Project"}, "ground_state": {"method": "r²SCAN", "program": "our DFT code", "energy_above_hull_meV_per_atom": 16, "magnetic_order": "antiferromagnetic"}, "notes_on_the_results": {"notes": ["The remaining notes are on the crystal's structure and ground state.", "Without a U, the gap in r²SCAN of a compound with moments on an open d shell can be several times too narrow."]}, "run_times": {"this_property": ["Our DFT code, r²SCAN single point with Bader charges (46 atoms, 48 k-points, spin-polarised): 2.5 min on 16 vCPUs (AMD EPYC)."]}}